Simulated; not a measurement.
{"formula": "AgBiW2O8", "space_group": "C2/m", "property": "effective masses", "method": {"name": "r²SCAN without spin–orbit coupling or phonons, as the bare bands' conductivity masses, averaged over each edge's carriers at 300 K", "program": "The DFT code and BoltzTraP2 26.3.1"}, "notes": ["A carrier's mass is the harmonic mean over directions.", "The distance to the next band is the least at one k-point, among the states within 0.1 eV of the edge.", "Spin–orbit coupling on its heavy atoms can change the masses markedly.", "Coordinates of k are in the reciprocal axes of the conventional cell.", "The remaining notes are on the crystal's structure and ground state.", "r²SCAN puts Cu's and Ag's filled d levels too high, so such a compound's gap is typically 0.8 to 1.5 eV too narrow, and can close.", "With spin–orbit coupling a gap in r²SCAN is usually too narrow, so it needn't be nearer the real one than the gap without."], "caution": "Some of these results are doubtful; see the notes after them.", "values": {"electron_mass_mₑ": 1.9, "electron_masses_by_direction_mₑ": {"normal to the bc plane": 1.3, "along b": 2.5, "along c": 2.7}, "electron_density_of_states_mass_mₑ": 3.5, "effective_density_of_conduction_states_at_300_K_per_cm3": 1.6e+20, "conduction_bottom_at": "near k = (0.75, 0, −0.67)", "distance_to_the_next_conduction_band_eV": 0.01, "hole_mass_mₑ": 5.0, "hole_masses_by_direction_mₑ": {"at 6° from the normal to the bc plane": 3.9, "along b": 4.9, "at 6° from c": 6.8}, "hole_density_of_states_mass_mₑ": 6.9, "effective_density_of_valence_states_at_300_K_per_cm3": 4.6e+20, "valence_top_at": "near k = (0.58, 0, −0.47)", "distance_to_the_next_valence_band_eV": 0.02}, "structure": {"cell": {"a": 10.182, "b": 11.058, "c": 7.27, "beta": 128.22}, "sites": [["Ag", "4i", 0.1974, 0, 0.5128], ["Bi", "4g", 0, 0.2147, 0], ["W", "4h", 0, 0.3412, 0.5], ["W", "4i", 0.2837, 0, 0.0199], ["O", "4i", 0.0596, 0, 0.8401], ["O", "4i", 0.4798, 0, 0.66], ["O", "8j", 0.0547, 0.2437, 0.3631], ["O", "8j", 0.1733, 0.3752, 0.0956], ["O", "8j", 0.2231, 0.3789, 0.7644]], "relaxed_in": "r²SCAN", "starting_structure": "a calculated one from the Materials Project"}, "ground_state": {"method": "r²SCAN", "program": "dft", "energy_above_hull_meV_per_atom": 0, "magnetic_order": "none"}, "notes_on_the_results": {"notes": ["HSE06 puts the conduction bottom at zone-boundary point k = (0, 1, 0), so the electrons' masses may differ from these.", "HSE06 puts the valence top at zone-boundary point k = (1, 0, −0.5), so the holes' masses may differ from these."], "on_the_method": {"known_error": "We have no test on bands as narrow as its holes', whose masses depend strongly on the functional, and whose real carriers often hop as small polarons."}}, "run_times": {"this_property": ["r²SCAN single point with band energies, 5 runs (24 atoms, 32 k-points): from 16 s (bands at 53 k-points) to 46 s (bands at 279 k-points) on 16 vCPUs, summing to 2.7 min.", "r²SCAN single point with band energies (24 atoms, 32 k-points, bands at 2 k-points): 19 s on 4 vCPUs (AMD EPYC).", "BoltzTraP2, band interpolation and Boltzmann transport (24 atoms, 7 bands, 557 irreducible k-points): 6 s on 4 vCPUs (AMD EPYC).", "Together these used 45 vCPU-minutes."]}}